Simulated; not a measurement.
{"formula": "BaAg2BiSb", "space_group": "P4/nmm", "property": "relaxed structure and formation energy", "method": {"name": "r²SCAN+rVV10", "program": "our DFT code"}, "notes": ["A learned potential took the relaxation's first steps, and DFT finished it. No distortion of lower symmetry was looked for, except any that an order of spins or orbitals brings, so the crystal may be unstable against one.", "The values with spin–orbit coupling rest on a further run, with no atom moved. All the others leave it out. In our tests on six compounds, our DFT code and VASP differed by 0.01 eV per atom on average in the coupling's effect on the formation energy.", "The hull is built from a list of measured and predicted phases of these elements, in the same method. Most of those were relaxed by a learned potential and then loosely by DFT, which in a few left the potential's cell as it was.", "In our tests the cohesive energies of 22 transition metals missed by 0.4 eV per atom on average, and a compound carries its elements' errors in proportion.", "Without spin–orbit coupling, which lowers free atoms of Tl, Pb, Bi and Po, the cohesive energy is too high.", "The states at the Fermi level are averaged over about 0.1 eV.", "A label such as Ag1 counts that element's sites, in the structure's order.", "The formation energy is relative to bcc Ba, fcc Ag, rhombohedral Bi and rhombohedral Sb.", "Our list of phases has no other structure of this formula, so none was compared."], "structure": {"origin_choice": 2, "cell": {"a": 4.825, "c": 11.917}, "sites": [["Ba", "2c", 0.25, 0.25, 0.2332], ["Ag", "2a", 0.75, 0.25, 0], ["Ag", "2c", 0.25, 0.25, 0.6448], ["Bi", "2b", 0.75, 0.25, 0.5], ["Sb", "2c", 0.25, 0.25, 0.8713]], "relaxed_in": "r²SCAN+rVV10", "before_relaxation": {"source": "a calculated one from the Open Quantum Materials Database", "space_group": "P4/nmm", "origin_choice": 2, "cell": {"a": 4.876, "c": 11.934}, "sites": [["Ba", "2c", 0.25, 0.25, 0.2329], ["Ag", "2a", 0.75, 0.25, 0], ["Ag", "2c", 0.25, 0.25, 0.6459], ["Bi", "2b", 0.75, 0.25, 0.5], ["Sb", "2c", 0.25, 0.25, 0.8727]]}}, "values": {"formation_energy_eV_per_atom": -0.556, "energy_above_hull_meV_per_atom": 0, "cohesive_energy_eV_per_atom": 3.34, "band_gap_eV": 0.0, "states_at_fermi_level_per_eV_per_atom": 0.27, "unenhanced_sommerfeld_coefficient_mJ_per_K2_per_mol_of_atoms": 0.64, "density_g_per_cm3": 8.19, "volume_Å3_per_atom": 27.74, "magnetic_order": "none", "formation_energy_with_spin_orbit_eV_per_atom": -0.546, "band_gap_with_spin_orbit_eV": 0.0, "states_at_fermi_level_with_spin_orbit_per_eV_per_atom": 0.31, "dimensions_of_bonding": 3, "is_polar": false, "nearest_neighbours_Å": {"Ag–Sb": 2.7, "Ag–Bi": 2.97, "Ba–Sb": 3.63}, "neighbours": {"Ba": "4 Sb at 3.63 Å, 8 Ag (4 at 3.68 and 4 at 3.71 Å) and 4 Bi at 3.99 Å [1 more Sb at 4.31 Å]", "Ag1": "4 Sb at 2.86 Å, 4 Ag at 3.41 Å and 4 Ba at 3.68 Å", "Ag2": "1 Sb at 2.70 Å, 4 Bi at 2.97 Å and 4 Ba at 3.71 Å", "Bi": "4 Ag at 2.97 Å, 4 Bi at 3.41 Å and 4 Ba at 3.99 Å [distorted cuboctahedron]", "Sb": "5 Ag (1 at 2.70 and 4 at 2.86 Å) and 4 Ba at 3.63 Å [1 more Ba at 4.31 Å]"}, "lowest_mixture_of_other_formulas": [{"formula": "BaAgSb", "space_group": "P6_3/mmc", "share_of_atoms": 0.6, "formation_energy_eV_per_atom": -0.925, "structure_is_from": "the Materials Project"}, {"formula": "Ag", "share_of_atoms": 0.2}, {"formula": "Bi", "share_of_atoms": 0.2}], "energy_above_that_mixture_meV_per_atom": -1}, "notes_on_the_results": {"notes": ["The relaxed crystal is itself among the listed phases, one from OQMD.", "No lower state came from starting with parallel spins.", "Its electrons could fill whole bands, but these overlap the next by at least 1.13 eV."], "on_the_method": {"known_error": "On compounds with a large volume per atom in our tests, it missed measured formation enthalpies by 0.06 eV per atom and volumes by 1.7% on average. Its competing phases and elements may have used any of our builds. Put on one zero, their energies agreed within 0.13 meV per atom in nine of ten, but about one magnetic run in fifty ended in another state."}}, "run_times": {"relaxation_and_ground_state": ["The learned potential PET-MAD, first guess at the structure, which DFT may not use (10 atoms): 14 s on 4 vCPUs (AMD EPYC).", "Our DFT code, r²SCAN+rVV10 single point, 5 runs (10 atoms): from 11 s (150 k-points, light settings) to 19 s (300 k-points) on 4 vCPUs (AMD EPYC), summing to 80 s.", "Our DFT code, r²SCAN+rVV10 relaxation (10 atoms, 128 k-points, 5 steps): 14 s on 16 vCPUs (AMD EPYC).", "Our DFT code, r²SCAN+rVV10 single point with band energies (10 atoms, 192 k-points, bands at 104 k-points): 14 s on 16 vCPUs (AMD EPYC).", "Our DFT code, r²SCAN+rVV10 single point with density of states (10 atoms, 72 k-points, 576-point k-mesh for the density of states): 12 s on 16 vCPUs (AMD EPYC).", "Our DFT code, r²SCAN+rVV10+SOC single point with density of states (10 atoms, 72 k-points, 576-point k-mesh for the density of states): 14 s on 16 vCPUs (AMD EPYC).", "Together these used 21 vCPU-minutes."]}}